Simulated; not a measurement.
{"formula": "FeCoP2", "space_group": "Pmn2_1", "property": "relaxed structure and formation energy", "method": {"name": "r²SCAN", "program": "dft", "known_error": "On compounds other than oxides and halides in our tests, it missed measured formation enthalpies by 0.06 eV per atom and volumes by 1.6% on average. Its competing phases and elements may have used any of our builds. Put on one zero, their energies agreed within 0.13 meV per atom in nine of ten, but about one magnetic run in fifty ended in another state."}, "notes": ["A learned potential took the relaxation's first steps, and DFT finished it. No distortion of lower symmetry was looked for, except any that an order of spins or orbitals brings, so the crystal may be unstable against one.", "The hull is built from a list of measured and predicted phases of these elements, in the same method. Most of those were relaxed by a learned potential and then loosely by DFT, which in a few left the potential's cell as it was.", "In our tests the cohesive energies of 22 transition metals missed by 0.4 eV per atom on average, and a compound carries its elements' errors in proportion.", "The states at the Fermi level are averaged over about 0.1 eV.", "A label such as P1 counts that element's sites, in the structure's order.", "r²SCAN puts the magnetic metals Cr, Fe and Co too low in energy beside many of their compounds, so one that has been made can seem unstable, most of all where that element is among its competing phases. In our tests, the formation energies of CoSb, Co₂P, Zr₂Co, HfCo₂, FeGe, FeSi and Cr₃Si lay about 0.1 to 0.2 eV per atom above measured ones, but those of Pt's alloys with Cr or Fe (CrPt₃, FePt, FePt₃ and Fe₃Pt) lay about as far below."], "values": {"formation_energy_eV_per_atom": -0.479, "energy_above_hull_meV_per_atom": 1, "cohesive_energy_eV_per_atom": 4.52, "band_gap_eV": 0.0, "states_at_fermi_level_per_eV_per_atom": 0.24, "unenhanced_sommerfeld_coefficient_mJ_per_K2_per_mol_of_atoms": 0.57, "density_g_per_cm3": 6.58, "volume_Å3_per_atom": 11.15, "magnetic_order": "none", "dimensions_of_bonding": 3, "is_polar": true, "nearest_neighbours_Å": {"Co–P": 2.18, "Fe–P": 2.2}, "neighbours": {"Fe": "6 P at 2.20 to 2.34 Å and 4 Co (2 at 2.55 and 2 at 2.76 Å) [FeP₆ octahedron, angles 71 to 105°]", "Co": "6 P at 2.18 to 2.34 Å and 4 Fe (2 at 2.55 and 2 at 2.76 Å) [CoP₆ octahedron, angles 71 to 105°]", "P1": "3 Co (1 at 2.18 and 2 at 2.23 Å), 3 Fe (1 at 2.30 and 2 at 2.34 Å) and 2 P at 2.63 Å", "P2": "3 Fe (1 at 2.20 and 2 at 2.22 Å), 3 Co (1 at 2.30 and 2 at 2.34 Å) and 2 P at 2.63 Å"}, "shortest_distances_of_other_pairs_Å": {"Fe–Fe": 3.21, "Co–Co": 3.21}, "lowest_mixture_of_other_formulas": [{"formula": "FeCo3P4", "space_group": "Pm", "share_of_atoms": 0.667, "formation_energy_eV_per_atom": -0.496, "structure_is_from": "OQMD"}, {"formula": "FeP", "space_group": "Pnma", "share_of_atoms": 0.333, "formation_energy_eV_per_atom": -0.45, "structure_is_from": "the Materials Project"}], "energy_above_that_mixture_meV_per_atom": 1}, "structure": {"cell": {"a": 3.211, "b": 4.989, "c": 5.571}, "sites": [["Fe", "2a", 0, 0.2517, 0], ["Co", "2a", 0, 0.7517, 0.0959], ["P", "2a", 0, 0.0599, 0.3746], ["P", "2a", 0, 0.5609, 0.7194]], "relaxed_in": "r²SCAN", "before_relaxation": {"source": "a calculated one from the Open Quantum Materials Database", "space_group": "Pmn2_1", "cell": {"a": 3.205, "b": 5.02, "c": 5.608}, "sites": [["Fe", "2a", 0, 0.2491, 0], ["Co", "2a", 0, 0.7488, 0.098], ["P", "2a", 0, 0.0585, 0.3758], ["P", "2a", 0, 0.5603, 0.7204]]}}, "notes_on_the_results": {"notes": ["Through its 6 P, Fe shares faces with 2 Co, edges with 2 Fe and 4 Co, and corners with 8 Fe (Fe–P–Fe 123 to 133°) and 4 Co. Through its 6 P, Co shares faces with 2 Fe, edges with 4 Fe and 2 Co, and corners with 4 Fe and 8 Co (Co–P–Co 123 to 134°).", "The formation energy is relative to ferromagnetic bcc Fe, ferromagnetic fcc Co (lower in r²SCAN than its usual form) and black P (measured enthalpies usually start from red P or else from white P, which lies higher).", "Another structure of this formula, one built by analogy with a form of MnCoP₂, in space group Pmc2_1, lies 4 meV per atom above the crystal, which counts as a tie, and has nearly the same volume.", "This is the lowest state found from 15 collinear starts. With the two compared states relaxed and with the full k-points, this state lies 17.6 meV per Fe below parallel spins.", "Its electrons could fill whole bands, but these overlap the next by at least 1.44 eV."]}, "run_times": {"relaxation_and_ground_state": ["The learned potential PET-OMat, first guess at the structure, which DFT may not use (8 atoms): 7 s on 4 vCPUs (Intel Xeon).", "r²SCAN single point, 16 runs (8 atoms): from 8 s (400 k-points, light settings) to 30 s (360 k-points, spin-polarised, light settings) on 4 vCPUs (AMD EPYC), summing to 5.5 min.", "r²SCAN single point, 20 runs (spin-polarised): from 10 s (16 atoms, 180 k-points, light settings) to 55 s (32 atoms, 100 k-points, light settings) on 16 vCPUs (AMD EPYC), summing to 6.5 min.", "r²SCAN relaxation, 10 runs: from 11 s (8 atoms, 432 k-points, 6 steps) to 39 s (8 atoms, 400 k-points, spin-polarised, 8 steps) on 16 vCPUs (AMD EPYC), summing to 3.9 min.", "r²SCAN single point, 3 runs (8 atoms, spin-polarised, light settings): from 70 s (320 k-points) to 90 s (360 k-points) on 4 vCPUs (AMD EPYC), summing to 3.8 min.", "r²SCAN single point with band energies (8 atoms, 504 k-points, bands at 408 k-points): 10 s on 16 vCPUs (AMD EPYC).", "Together these used 3.5 vCPU-hours."]}}